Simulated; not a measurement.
{"formula": "AlV4S8", "space_group": "F-43m", "property": "relaxed structure and ground state", "method": {"name": "revPBE+D3", "program": "dft", "in_general": "The crystal is relaxed with density functional theory in a plane-wave PAW code, using revPBE+D3, with spin. That is revPBE, a GGA functional, with the D3(BJ) correction for dispersion forces. DFT starts from a learned potential's guess (PET-MAD or PET-OMat) where that lies near the starting structure, and from the starting structure too where the guess goes far. A few collinear magnetic orders are tried wherever a moment survives, and the relaxation keeps the starting symmetry unless such an order lowers it. All this is at 0 K, for perfectly ordered crystals, without zero-point energy, spin–orbit coupling or a Hubbard U.", "caveats": ["The ground state's runs didn't search the filling of the open d or f shell, so a state of lower energy, perhaps with a gap, may have been missed."]}, "structure": {"cell": {"a": 9.447}, "sites": [["Al", "4a", 0, 0, 0], ["V", "16e", 0.3957, 0.3957, 0.3957], ["S", "16e", 0.1359, 0.1359, 0.1359], ["S", "16e", 0.6323, 0.6323, 0.6323]], "relaxed_in": "revPBE+D3", "starting_structure": "a calculated one from the Materials Project", "before_relaxation": {"space_group": "F-43m", "cell": {"a": 9.713}, "sites": [["Al", "4a", 0, 0, 0], ["V", "16e", 0.3944, 0.3944, 0.3944], ["S", "16e", 0.1354, 0.1354, 0.1354], ["S", "16e", 0.6293, 0.6293, 0.6293]]}}, "values": {"volume_Å3_per_atom": 16.22, "density_g_per_cm3": 3.84, "formation_energy_eV_per_atom": -1.043, "band_gap_eV": 0.0, "magnetic_order": "ferromagnetic", "net_spin_moment_μB_per_formula_unit": 0.99, "largest_atomic_spin_moment_μB": 0.58}, "notes_on_the_results": {"notes": ["Relaxed AlV₄S₈: space group F-43m, 13 atoms in the primitive cell, 16.22 Å³ per atom, 3.84 g/cm³", "Neighbours: Al has 4 S at 2.22 Å [AlS₄ tetrahedron]. V has 6 S (3 at 2.27 and 3 at 2.49 Å) and 3 V at 2.79 Å [VS₆ octahedron, angles 75 to 103°]. S1 has 1 Al at 2.22 Å and 3 V at 2.49 Å. S2 has 3 V at 2.27 Å. The shortest Al–V distance is 3.99 Å.", "Formation energy: −1.043 eV per atom, from fcc Al (space group Fm-3m), bcc V (space group Im-3m) and orthorhombic S₈ (space group Fddd).", "Magnetism: ferromagnetic, with a net moment of 0.99 μB per formula unit (μ₀M = 0.055 T). The moments within atomic spheres, whose radii are about 0.4 of each atom's shortest bond and so grow with it, are V 0.58 and −0.15 μB.", "This is the lowest state found from six collinear starts. On the structure relaxed from parallel spins, rougher runs with fewer k-points give the states these energies in meV per magnetic atom, by the share of V–V pairs that are opposed: parallel (1.0 μB on V), 0; none at 2.85 Å, 2/3 at 3.86 Å and 2/3 at 5.83 Å (1.0 μB on V), +22; this order (2/3 at 2.85 Å, 2/3 at 3.86 Å and 2/3 at 5.83 Å), +32; 2/3 at 2.85 Å, 2/3 at 3.86 Å and 1/3 at 5.83 Å (0.5 μB on V), +32. With each relaxed and with the full k-points, the best other state (2/3 at 2.85 Å, none at 3.86 Å and 2/3 at 5.83 Å) lies 15.5 meV per magnetic atom higher. The list leaves out further states, from +35 up. The atoms that count as magnetic here are half of the V.", "This order strains the crystal by up to 0.6% and shifts atoms by up to 0.04 Å, which is averaged out in the structure above.", "Band gap (revPBE+D3): none, as the valence and conduction bands overlap, by at least 0.05 eV. The density of states at the Fermi level, averaged over about 0.1 eV, is 0.24 per eV per atom. Its spin polarisation is 72%, in favour of the majority spin. It is on the verge of being a half-metal, and isn't counted as one: the minority spin has a gap of 0.14 eV, with the Fermi level within 0.05 eV of its upper edge."]}, "run_times": {"this_calculation": ["revPBE+D3 single point, 5 runs (13 atoms): from 9 s (432 k-points) to 43 s (432 k-points, spin-polarised) on 4 vCPUs, summing to 95 s.", "revPBE+D3 single point, 6 runs (spin-polarised): from 10 s (13 atoms, 432 k-points) to 33 s (26 atoms, 216 k-points) on 16 vCPUs, summing to 1.9 min.", "revPBE+D3 relaxation, 6 runs (spin-polarised): from 6 s (13 atoms, 6×6×6 k-mesh, 6 steps) to 40 s (26 atoms, 96 k-points, 7 steps) on 16 vCPUs (AMD EPYC), summing to 2.0 min.", "revPBE+D3 relaxation (13 atoms, 6×6×6 k-mesh, 5 steps): 14 s on 4 vCPUs (AMD EPYC).", "revPBE+D3 single point (13 atoms, 6×6×6 k-mesh, spin-polarised, light settings): 1.7 min on 4 vCPUs (Intel Xeon).", "revPBE+D3 single point (13 atoms, 6×6×6 k-mesh, spin-polarised, light settings): 46 s on 16 vCPUs (Intel Xeon).", "revPBE+D3 single point with band energies, 4 runs (13 atoms, 432 k-points, spin-polarised): from 12 s (bands at 11 k-points) to 21 s (bands at 22 k-points) on 16 vCPUs, summing to 65 s.", "s-dftd3, D3 dispersion energies at several volumes (13 atoms): 1 s on 4 vCPUs (AMD EPYC).", "Together these used 1.8 vCPU-hours."]}}